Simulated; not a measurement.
{"formula": "YCo5", "space_group": "P6/mmm", "property": "pair of antisites", "of": {"defect": "Co and Y on each other's sites", "charge": 0}, "method": {"name": "r²SCAN supercell, relaxed in a fixed cell", "program": "dft", "known_error": "It wasn't checked against measurement; in our tests larger cells changed it by up to 0.52 eV, and may change it by more where the two atoms aren't neighbours or leave their sites."}, "notes": ["An element's sites are numbered in the order in which the structure lists them.", "The remaining notes are on the crystal's structure and ground state.", "A real form can lie above another if it is made at high pressure or temperature. DFT can also misrank two forms, as r²SCAN puts rutile above anatase, and hcp Co above bcc.", "r²SCAN puts the magnetic metals Cr, Fe and Co too low in energy beside many of their compounds, so one that has been made can seem unstable, most of all where that element is among its competing phases.", "r²SCAN can give a metal moments that are too large, or that the real one lacks, and can choose the wrong order."], "caution": "Some of these results are doubtful; see the notes after them.", "values": {"energy_to_exchange_two_nearby_atoms_eV": null}, "structure": {"cell": {"a": 4.95, "c": 3.893}, "sites": [["Y", "1a", 0, 0, 0], ["Co", "2c", "1/3", "2/3", 0], ["Co", "3g", 0.5, 0, 0.5]], "relaxed_in": "r²SCAN", "starting_structure": "a measured one from the Crystallography Open Database"}, "ground_state": {"method": "r²SCAN", "program": "dft", "energy_above_hull_meV_per_atom": 24, "magnetic_order": "ferromagnetic"}, "notes_on_the_results": {"notes": ["Those differ slightly, which adds to the error of any difference between the runs, and can by itself fail a check.", "Its energy isn't settled. The crystal itself has a lower form, into which the defect lets it relax. With both atoms back on their own sites, the supercell of 54 atoms relaxes to 10 meV per atom under the crystal, or 0.55 eV in all. There Co has moved furthest, by 0.12 Å, and to within 0.1 Å the space group is Cm. A pair that lies 0.69 eV above the cheapest fails a check. The crystal itself has a lower form, into which the defect lets it relax. With both atoms back on their own sites, the supercell of 54 atoms relaxes to 10 meV per atom under the crystal, or 0.54 eV in all. There Co has moved furthest, by 0.06 Å, and to within 0.1 Å the space group is P-62m. In a supercell of 54 atoms that repeats every 9.4 Å, the calculation gave 2.96 eV for the exchange of Co1–Y (2.86 Å). The swap is set against the supercell relaxed without it, which lies 0.55 eV under the undistorted crystal. The cell's net moment changed by −0.72 μB. A lone swap's energy in this crystal may be very different, so nothing here counts as a value. Co2–Y (3.15 Å) doesn't count, since on relaxing one of the two atoms goes back to its own site. But the exchange of Co2–Y (3.15 Å) then leaves another defect, with an atom of Co 2.6 Å from the nearest Co site. That takes only about 1.4 eV, on the relaxation's k-points and with no further check, so the crystal may disorder more easily than its swap suggests.", "The remaining notes are on the crystal's structure and ground state.", "The search of magnetic orders also led to another form, with space group Cmmm and 13.86 Å³ per atom, which is 11 meV per atom lower.", "Another structure of this formula, one built by analogy with a form of LaCo₅, in space group Imma, lies 12 meV per atom below the crystal."]}, "run_times": {"this_property": ["The learned potential PET-OMat, relaxations of a supercell with an antisite pair, 2 runs (54 atoms, 2 defect positions): 26 to 35 s each on 16 vCPUs (AMD EPYC).", "r²SCAN relaxation in a fixed cell, 6 runs (54 atoms, 3×3×3 k-mesh, spin-polarised): from 4.4 min (6 steps) to 18 min (22 steps) on 16 vCPUs (AMD EPYC), summing to 50 min.", "r²SCAN single point, 9 runs (54 atoms, spin-polarised): from 2.7 min (3×3×3 k-mesh) to 9.6 min (6×6×6 k-mesh) on 16 vCPUs (AMD EPYC), summing to 58 min.", "r²SCAN single point, 2 runs (6 atoms, spin-polarised): 21 s (243 k-points) and 97 s (1,944 k-points) on 4 vCPUs (AMD EPYC).", "Together these used 29 vCPU-hours.", "Its runs, timed or not, include those on the perfect crystal."]}}